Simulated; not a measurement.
{"formula": "C17H14N2O4", "space_group": "P-1", "property": "relaxed structure and formation energy", "method": {"name": "r²SCAN+rVV10", "program": "dft", "known_error": "On molecular and organic crystals with hydrogen in our tests, none with a Hubbard U, it put 14 formation energies 0.1 eV per atom below their measured enthalpies, and made volumes 5% too small, on average. Its competing phases and elements may have used any of our builds. Put on one zero, their energies agreed within 0.13 meV per atom in nine of ten, but about one magnetic run in fifty ended in another state."}, "notes": ["The hull is built from a list of measured and predicted phases of these elements, in the same method. Most of those were relaxed by a learned potential and then loosely by DFT, which in a few left the potential's cell as it was.", "The formation energy leaves out zero-point energy, which matters with so much hydrogen.", "The cohesive energy is relative to free atoms, and not to free molecules.", "An organic compound can lie far above the hull and still keep, since its bonds change only over high barriers.", "The groups are judged by their atoms' distances, and leave out bonds to metals.", "A label such as C1 counts that element's sites, in the structure's order.", "The formation energy is relative to graphite, H₂ molecules, O₂ molecules and N₂ molecules.", "Our list of phases has no other structure of this formula, so none was compared.", "In a crystal of molecules, the gap in r²SCAN+rVV10 was typically 35 to 45% narrower than by G₀W₀ in our tests."], "structure": {"cell": {"a": 6.339, "b": 7.086, "c": 15.904, "alpha": 86.34, "beta": 79.4, "gamma": 70.94}, "sites": [["C", "2i", 0.017, 0.438, 0.1637], ["C", "2i", 0.0669, 0.2578, 0.4454], ["C", "2i", 0.0921, 0.97, 0.6415], ["C", "2i", 0.0935, 0.6395, 0.8873], ["C", "2i", 0.0945, 0.4843, 0.7564], ["C", "2i", 0.116, 0.0552, 0.3231], ["C", "2i", 0.1404, 0.8934, 0.1847], ["C", "2i", 0.1964, 0.1702, 0.3696], ["C", "2i", 0.2131, 0.8732, 0.5662], ["C", "2i", 0.2405, 0.9711, 0.2394], ["C", "2i", 0.2539, 0.8211, 0.1052], ["C", "2i", 0.3158, 0.638, 0.8569], ["C", "2i", 0.3162, 0.4827, 0.7255], ["C", "2i", 0.4239, 0.5616, 0.7769], ["C", "2i", 0.43, 0.0989, 0.8723], ["C", "2i", 0.4376, 0.3898, 0.6422], ["C", "2i", 0.4613, 0.9719, 0.2079], ["H", "2i", -0.031, 0.8897, 0.2032], ["H", "2i", 0.0102, 0.4253, 0.7161], ["H", "2i", 0.1295, 0.3435, 0.4831], ["H", "2i", 0.1696, 0.2752, 0.0214], ["H", "2i", 0.161, 0.0676, 0.6692], ["H", "2i", 0.1898, 0.435, 0.1399], ["H", "2i", 0.1843, 0.7608, 0.06], ["H", "2i", 0.2618, 0.0975, 0.9004], ["H", "2i", 0.2828, 0.652, 0.441], ["H", "2i", 0.3559, 0.1974, 0.3475], ["H", "2i", 0.3768, 0.8868, 0.5376], ["H", "2i", 0.4001, 0.6938, 0.8983], ["H", "2i", 0.4032, 0.4418, 0.2465], ["H", "2i", 0.4476, 0.9706, 0.7545], ["O", "2i", -0.0055, 0.7181, 0.9647], ["O", "2i", 0.3685, 0.5749, 0.3842], ["O", "2i", 0.3668, 0.2866, 0.6027], ["O", "2i", 0.43, 0.2426, -0.0012], ["N", "2i", 0.1369, 0.7596, 0.5237], ["N", "2i", 0.4676, 0.8251, 0.0771]], "relaxed_in": "r²SCAN+rVV10", "before_relaxation": {"source": "a measured one from the Crystallography Open Database", "space_group": "P-1", "cell": {"a": 6.49, "b": 7.288, "c": 16.056, "alpha": 88.34, "beta": 78.44, "gamma": 73.56}, "sites": [["C", "2i", 0.0062, 0.4342, 0.167], ["C", "2i", 0.069, 0.2537, 0.4428], ["C", "2i", 0.0844, 0.9668, 0.6464], ["C", "2i", 0.1011, 0.6383, 0.8847], ["C", "2i", 0.1053, 0.4845, 0.7543], ["C", "2i", 0.1199, 0.0574, 0.319], ["C", "2i", 0.1522, 0.8954, 0.1793], ["C", "2i", 0.1944, 0.1688, 0.3668], ["C", "2i", 0.2008, 0.8763, 0.5706], ["C", "2i", 0.2445, 0.9732, 0.2349], ["C", "2i", 0.2686, 0.8218, 0.1016], ["C", "2i", 0.3204, 0.6284, 0.8565], ["C", "2i", 0.3244, 0.4759, 0.7249], ["C", "2i", 0.4274, 0.5499, 0.7775], ["C", "2i", 0.4275, 0.1024, 0.8733], ["C", "2i", 0.4423, 0.3833, 0.642], ["C", "2i", 0.4614, 0.9699, 0.2055], ["H", "2i", 0.0071, 0.8933, 0.1955], ["H", "2i", 0.0324, 0.4346, 0.7204], ["H", "2i", 0.125, 0.3285, 0.4731], ["H", "2i", 0.134, 0.274, 0.028], ["H", "2i", 0.1422, 0.0441, 0.6746], ["H", "2i", 0.1533, 0.4282, 0.1486], ["H", "2i", 0.2012, 0.7699, 0.0661], ["H", "2i", 0.2831, 0.0995, 0.8915], ["H", "2i", 0.292, 0.651, 0.4299], ["H", "2i", 0.3319, 0.1871, 0.3475], ["H", "2i", 0.3386, 0.8928, 0.5497], ["H", "2i", 0.3948, 0.6748, 0.891], ["H", "2i", 0.4263, 0.4536, 0.2412], ["H", "2i", 0.467, 0.9816, 0.7595], ["O", "2i", 0.0013, 0.7203, 0.9622], ["O", "2i", 0.3631, 0.5884, 0.383], ["O", "2i", 0.3714, 0.2878, 0.6004], ["O", "2i", 0.4157, 0.2478, 0.0018], ["N", "2i", 0.1292, 0.7665, 0.5252], ["N", "2i", 0.477, 0.822, 0.0748]]}}, "values": {"formation_energy_eV_per_atom": -0.186, "energy_above_hull_meV_per_atom": 243, "cohesive_energy_eV_per_atom": 5.18, "band_gap_eV": 2.42, "gap_is_direct": false, "least_direct_gap_eV": 2.43, "density_g_per_cm3": 1.55, "volume_Å3_per_atom": 8.97, "magnetic_order": "none", "covalent_groups_of_non_metals_per_formula_unit": {"C7H6O3": 1, "C10H8N2O": 1}, "dimensions_of_bonding": 0, "is_polar": false, "nearest_neighbours_Å": {"H–O": 1.01, "C–H": 1.08, "C–O": 1.23, "O–N": 1.3, "C–N": 1.33, "C–C": 1.37}, "neighbours": {"C1, C3, C5, C7, C8, C12, C14 and C17": "1 H at 1.08 to 1.09 Å and 2 C at 1.37 to 1.40 Å (C–C–C 120 to 122°)", "C2, C9, C11 and C15": "1 H at 1.08 to 1.09 Å, 1 N at 1.33 to 1.35 Å and 1 C at 1.37 to 1.38 Å (N–C–C 120 to 123°)", "C4": "1 O at 1.34 Å and 2 C at 1.40 Å", "C6, C10 and C13": "3 C at 1.40 to 1.48 Å", "C16": "2 O at 1.23 and 1.32 Å (124° apart) and 1 C at 1.48 Å", "H1, H2, H3, H5, H6, H7, H8, H10, H11, H12, H13 and H14": "1 C at 1.08 to 1.09 Å", "H4": "1 O at 1.01 Å, facing 1 O at 1.57 Å (O–H···O 174°)", "H9": "1 O at 1.05 Å, facing 1 N at 1.54 Å (O–H···N 175°)", "O1 and O2": "1 H at 1.01 to 1.05 Å and 1 C at 1.32 to 1.34 Å", "O3": "1 C at 1.23 Å", "O4": "1 N at 1.30 Å", "N1": "2 C at 1.33 and 1.34 Å (118° apart)", "N2": "1 O at 1.30 Å and 2 C at 1.35 Å"}, "lowest_mixture_of_other_formulas": [{"formula": "C", "share_of_atoms": 0.46}, {"formula": "NH3·H2O", "space_group": "Pbca", "share_of_atoms": 0.378, "formation_energy_eV_per_atom": -0.675}, {"formula": "H2O", "space_group": "R-3", "share_of_atoms": 0.162, "formation_energy_eV_per_atom": -1.067, "structure_is_from": "the Materials Project"}], "energy_above_that_mixture_meV_per_atom": 243}, "measured": ["Measured at 298 K: a = 6.490 Å, b = 7.288 Å, c = 16.056 Å, α = 88.34°, β = 78.44° and γ = 73.56° (Saraswatula et al., CrystEngComm, 2014; COD 7215931). The relaxed volume is 7.0% smaller. In the measured cell, the relaxed fractional coordinates put every atom but H within 0.11 Å of its measured place, and every H within 0.28 Å. A measured place of H is often rough, above all where it was found with X-rays, which hardly see H and put it too near the atom that it is bonded to."], "notes_on_the_results": {"notes": ["DFT reaches this structure both by itself and after a learned potential has taken the relaxation's first steps. No distortion of lower symmetry was looked for, except any that an order of spins or orbitals brings, so the crystal may be unstable against one.", "Its volume ends 7% smaller than in the measured structure from which it began. The calculation leaves out thermal and zero-point expansion.", "The strongest bonds, judged by their lengths, form separate C₁₀H₈ON₂ and C₇H₆O₃ groups, and the shortest contact between those is H–N at 1.54 Å. Between atoms other than H it is O–O at 2.57 Å.", "No moments survive from a start with parallel spins.", "The band gap is indirect, from the zone-boundary point k = (0, 0.5, 0.5) to a point near k = (0.27, 0, −0.25). The least direct gap lies at the zone-boundary point k = (0.5, 0, 0). Here k is in the reciprocal axes of the conventional cell."]}, "run_times": {"relaxation_and_ground_state": ["The learned potential PET-MAD, first guess at the structure, which DFT may not use (74 atoms): 44 s on 4 vCPUs (Intel Xeon).", "r²SCAN+rVV10 single point, 2 runs (74 atoms, spin-polarised): 20 s (16 k-points) and 22 s (18 k-points) on 16 vCPUs.", "r²SCAN+rVV10 relaxation, 5 runs (74 atoms): from 16 s (18 k-points, 2 steps) to 67 s (18 k-points, 20 steps) on 16 vCPUs, summing to 2.9 min.", "r²SCAN+rVV10 single point with band energies, 2 runs (74 atoms, 18 k-points): 17 s (bands at 36 k-points) and 25 s (bands at 53 k-points) on 16 vCPUs (AMD EPYC).", "Together these used 72 vCPU-minutes."]}}